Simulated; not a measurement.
{"title": "First ligand exchange, on TiN(111), with a full layer of O in the places of the next N, and H on one O in three: Hf(NMe₂)₄ binds at O–H and loses NMe₂ as HNMe₂", "sort": "first ligand exchange", "process": "Steps of this sort occur in a precursor's half-cycle of atomic layer deposition. These molecules and this surface are one of many combinations that were calculated for comparison, and need not be a working process.", "equation": "O–H* + Hf(NMe₂)₄ → O–Hf(NMe₂)₃* + HNMe₂", "notation": "A star marks what is bound to the surface. NMe₂ is dimethylamido.", "surface": "TiN(111), with a full layer of O in the places of the next N, and H on one O in three", "molecules": ["Hf(NMe₂)₄, tetrakis(dimethylamido)hafnium (TDMAH)", "HNMe₂, dimethylamine"], "series": [{"series": "on several surfaces: Hf(NMe₂)₄ binds at X–H and loses NMe₂ as HNMe₂", "what_changes": "the surface", "here": "TiN(111), with a full layer of O in the places of the next N, and H on one O in three"}, {"series": "on TiN(111), with a full layer of O in the places of the next N, and H on one O in three: M(NMe₂)₄ binds at O–H and loses NMe₂ as HNMe₂", "what_changes": "the central atom M", "here": "Hf"}, {"series": "on TiN(111), with a full layer of O in the places of the next N, and H on one O in three: HfL₄ binds at O–H and loses L as HL", "what_changes": "the ligand L", "here": "NMe₂"}], "method": {"slab": "The slab was cut from the bulk crystal, with 7 atomic layers, of which 4 are Ti. The lowest 3 are held at the bulk's places. A held layer of O covers its back. The cell has r²SCAN+rVV10's own lattice constants. The full, ordered layer is an idealised ending. For this record DFT relaxed all but the 48 held atoms of the slab's 112 (Ti₄₈N₃₆H₄O₂₄), in a periodic cell of 10.35 by 10.35 Å at 120° (0.93 nm²) that is 30 Å high.", "dft": "Plane-wave PAW DFT in our DFT code, with a cutoff of 540 eV (around which the plane waves fade out), a 3×3 mesh of k-points shifted from Γ by 0.5 and 0.5 of a step, Gaussian smearing of 0.2 eV and a dipole correction. Each gas is one molecule in a box, at the same cutoff. Structures were converged on r²SCAN+rVV10's own forces, to 0.03 eV/Å unless a doubt says otherwise, by our optimiser, in which a learned potential only chooses the next point. Each energy is then a single point with a search for lower electronic states, magnetic ones included. The values in rev-vdW-DF2 and RPBE are such single points on r²SCAN+rVV10's structures, and not those methods' own minima or saddles. RPBE has no dispersion term, so can put a state that dispersion binds, as it does a large adsorbed molecule, far too high.", "search": "Paths were searched with the potential PET-MAD (PET-MAD-S 1.6, learned from r²SCAN without spin), with D3(BJ) added. From 6 choices of reacting atoms it relaxed 224 poses with the bonds half made, tried to climb from 37 of them to saddles, and drove the bonds from 20 other starts, and found 13 paths, repeats included. The choices were of these sorts: at an OH bonded to three Ti, with that group's own hydrogen; at an O atom bonded to three Ti, with the proton of a neighbour, an OH bonded to three Ti; at an OH bonded to three Ti, with that group's own hydrogen, from a start that also touches an O atom bonded to three Ti. A second learned potential made 147 further searches for saddles and relaxed 200 poses of the adsorbed gas. One of the lowest paths was then tried in DFT. A lower path, or another reaction altogether, may exist. Any barrier between the gas and the path's start wasn't searched for in DFT.", "zero_point_terms": "They are harmonic, from the vibrations of 20 atoms at and around the reacting bonds, with all the others held. Each is for r²SCAN+rVV10's own states, and needn't suit a method whose value is between others. None is given for a value whose free molecule isn't wholly among those atoms."}, "known_errors": ["This sort of step missed our check against measurements. Against 4 measured apparent activation energies, of silanes with silica's OH and of water with Al–CH₃, with zero-point terms added, r²SCAN+rVV10 was off by 0.27 eV on average (31% of their mean size), and too low in 2. On the same structures the error was 0.26 eV (30%) in HSE06-D3(BJ), 0.28 eV (33%) in rev-vdW-DF2, 0.48 eV (56%) in RPBE. Of 5 differences over 0.3 eV between those cases, r²SCAN+rVV10 had the right sign in 3, and was off by 0.45 eV (55%) on average. One reference was measured in supercritical CO₂, and one is our slope through two measured rates. No barrier of a metal precursor, or on a nitride, was checked. As a rough test of energies, one molecule's ligand exchanges in r²SCAN+rVV10 released this share of a whole cycle's measured heat, which includes the film's condensation: 72% for Al₂O₃.", "In 97 random steps of this kind, searched with one potential, a second search with twice the tries found a path more than 0.1 eV lower, or one with no barrier, in 16, where barriers averaged 0.9 eV. Three slower ones hadn't ended, and neither search can find a mechanism that wasn't among its routes.", "On our structures, mostly of non-metals, VASP's single points repeated 133 of r²SCAN+rVV10's barriers to 0.008 eV on average (1% of their mean size), and 159 reaction energies to 0.012 eV (1%). A finer k-mesh moved such values by under 0.01 eV on average (under 1%), and by 0.17 eV at most.", "Energies are electronic ones, extrapolated to no smearing, with no zero-point, thermal or entropy terms and no spin–orbit coupling. They hold for this slab and coverage, and the slab's size wasn't varied for this case."], "doubts": ["Some of these results are doubtful; see the notes after them."], "reacting_bonds": {"site_and_mechanism": "at an OH bonded to three Ti, with that group's own hydrogen", "bonds_to_form": ["H94–N124", "Hf113–O93"], "bonds_to_break": ["O93–H94"], "bonds_free_to_break_or_stay": ["Hf113–N124"]}, "outcome": "No barrier was found along this path. DFT followed it downhill to the reacted state. It starts 0.58 eV below the reactants apart, with the gas's nearest atom 2.3 Å from one of the surface's.", "values": [{"quantity": "barrier from the path's start to its end", "definition": "No saddle was found, in r²SCAN+rVV10. The other methods didn't test that.", "eV": {"r²SCAN+rVV10": 0.0}}, {"quantity": "reaction energy, with further reactions", "definition": "The energy of the products apart less that of the reactants apart. It's negative where the step releases energy. The surface after was relaxed from this path's end, and may not be in its lowest form. It isn't that of the equation as written, since other bonds have changed too (in the surface after the step, H86–N133 formed).", "eV": {"r²SCAN+rVV10": -3.21, "rev-vdW-DF2": -2.91, "RPBE": -1.26}, "agreement": "The slab's 2 methods with dispersion agree on the sign, and span 0.30 eV, or 9% of r²SCAN+rVV10's value. RPBE, without dispersion, has the same sign as r²SCAN+rVV10."}, {"quantity": "reaction energy to the lowest product found", "definition": "The same equation's energy, to the lowest product of a separate search over sites and conformers, which a learned potential proposed and DFT relaxed. No path to that product was calculated. This case's series take this value. Its route or site, before it relaxed: at an OH bonded to three Ti, with that group's own hydrogen. In it O93 is bonded to Hf113, Ti83, Ti82 and Ti79; Hf113 is bonded to N115, N133, N142 and O93.", "eV": {"r²SCAN+rVV10": -1.83, "rev-vdW-DF2": -1.64, "RPBE": -0.3}, "agreement": "The slab's 2 methods with dispersion agree on the sign, and span 0.19 eV, or 10% of r²SCAN+rVV10's value. RPBE, without dispersion, has the same sign as r²SCAN+rVV10."}, {"quantity": "reaction energy before anything leaves, with further reactions", "definition": "The energy of the path's end less that of the reactants apart. It isn't that of the equation as written, since other bonds have changed too (in the path's end, H86–N133 formed).", "eV": {"r²SCAN+rVV10": -3.06, "rev-vdW-DF2": -2.7, "RPBE": 0.25}, "agreement": "The slab's 2 methods with dispersion agree on the sign, and span 0.36 eV, or 12% of r²SCAN+rVV10's value. RPBE, without dispersion, has the opposite sign to r²SCAN+rVV10."}, {"quantity": "desorption energy of what leaves, with further reactions", "definition": "The energy of the products apart less that of the path's end. It includes the surface's relaxation afterwards, and no barrier to it was searched for. It isn't that of the equation as written, since other bonds have changed too (in the surface after the step, H86–N133 formed; in the path's end, H86–N133 formed).", "eV": {"r²SCAN+rVV10": -0.15, "rev-vdW-DF2": -0.21, "RPBE": -1.51}, "agreement": "The slab's 2 methods with dispersion agree on the sign, and span 0.06 eV, or 40% of r²SCAN+rVV10's value. RPBE, without dispersion, has the same sign as r²SCAN+rVV10.", "zero_point_term_to_add_eV": {"r²SCAN+rVV10": -0.1}}], "states": {"about": "All of these are r²SCAN+rVV10's, unless a key names another method. An atom's number is its place in the cell, and a bonded neighbour is any atom within about 1.3 times the sum of the covalent radii, which at a saddle can be a mere contact. Energies count from the surface before the step, with any arriving gas far away. Stiff vibrations are the harmonic ones above 1300 cm⁻¹, of the atoms around the reacting bonds alone. Where a molecule has no bound empty level, its LUMO is a state of its box. The dipole is the whole cell's, and is positive where its positive end is on top.", "in_order": [{"state": "the surface before the step", "is": "a minimum", "lengths_Å": {"O93–H94": 0.96}, "stiff_vibrations_per_cm": [3808, 3810], "bonded_neighbours_Å": {"O93": "H94 0.96, Ti82 2.13, Ti83 2.13, Ti79 2.13", "H94": "O93 0.96"}, "bader_charges_e": {"O93": -1.31, "H94": 0.61}, "work_function_eV": 3.53, "dipole_e_Å": 1.23}, {"state": "the arriving gas", "is": "a molecule of HfC₈H₂₄N₄", "lengths_Å": {"Hf113–N124": 2.04}, "bonded_neighbours_Å": {"Hf113": "N115 2.03, N133 2.03, N142 2.04, N124 2.04", "N124": "C123 1.44, C125 1.45, Hf113 2.04"}, "bader_charges_e": {"Hf113": 2.4, "N124": -1.27}, "homo_lumo_gap_eV": {"r²SCAN+rVV10": 4.44}}, {"state": "the path's start", "is": "no minimum, but the point from which DFT's free relaxation began, as the potential's search placed it", "energy_eV": -0.58, "lengths_Å": {"H94–N124": 3.42, "Hf113–O93": 5.2, "O93–H94": 0.96, "Hf113–N124": 2.05}}, {"state": "the path's end", "is": "a minimum", "energy_eV": -3.06, "lengths_Å": {"H94–N124": 1.03, "Hf113–O93": 2.43, "O93–H94": 2.42, "Hf113–N124": 2.29}, "bonded_neighbours_Å": {"O93": "Ti79 2.04, Ti83 2.09, Ti82 2.11, Hf113 2.43", "H94": "N124 1.03", "Hf113": "N142 2.02, N115 2.12, N124 2.29, N133 2.33, O91 2.41, O93 2.43, O90 2.63", "N124": "H94 1.03, C123 1.47, C125 1.47, Hf113 2.29"}, "bader_charges_e": {"O93": -1.33, "H94": 0.48, "Hf113": 2.53, "N124": -1.16}, "work_function_eV": 2.96, "dipole_e_Å": 1.52, "other_bonds_since_the_reactants": "H86–N133, O90–Hf113 and O91–Hf113 formed, and O85–H86 parted"}, {"state": "the surface after the step", "is": "a minimum", "lengths_Å": {"Hf113–O93": 2.14}, "stiff_vibrations_per_cm": [1485, 3142], "bonded_neighbours_Å": {"O93": "Ti79 2.09, Ti82 2.09, Ti83 2.11, Hf113 2.14", "Hf113": "N142 2.03, N115 2.05, N133 2.33, O93 2.14, O90 2.30, O91 2.33"}, "bader_charges_e": {"O93": -1.35, "Hf113": 2.55}, "work_function_eV": 3.12, "dipole_e_Å": 1.44, "other_bonds_since_the_reactants": "H86–N133, O90–Hf113 and O91–Hf113 formed, and O85–H86 parted"}, {"state": "the leaving gas", "is": "a molecule of C₂H₇N", "lengths_Å": {"H94–N124": 1.01}, "bonded_neighbours_Å": {"H94": "N124 1.01", "N124": "H94 1.01, C123 1.45, C125 1.45"}, "bader_charges_e": {"H94": 0.34, "N124": -1.03}, "homo_lumo_gap_eV": {"r²SCAN+rVV10": 5.15}}]}, "structures": {"about": "Positions in Å of the reacting groups and the atoms that hold them, with the vacuum along +z. The slab is periodic in its plane, so two bonded atoms may be printed a cell apart. The minima and saddles are r²SCAN+rVV10's.", "the path's start": "Ti79 0.78 7.47 14.26; Ti82 3.49 5.90 14.25; Ti83 3.49 9.03 14.26; H86 -2.59 7.46 16.35; O90 0.00 5.97 15.27; O91 0.00 8.96 15.28; O93 2.59 7.46 15.40; H94 2.61 7.45 16.36; Hf113 2.80 8.17 20.54; C114 2.77 6.68 23.24; N115 3.32 7.79 22.48; C116 4.23 8.58 23.29; H117 3.56 6.03 23.63; H118 2.19 7.03 24.10; H119 2.11 6.08 22.61; H120 3.71 9.04 24.15; H121 4.68 9.38 22.70; H122 5.04 7.96 23.70; C123 1.24 5.90 18.97; N124 2.45 6.38 19.61; C125 3.50 5.38 19.58; H126 0.85 5.01 19.49; H127 0.46 6.66 18.99; H128 1.41 5.61 17.92; H129 4.39 5.72 20.12; H130 3.81 5.12 18.56; H131 3.17 4.44 20.07; C132 0.30 9.79 21.62; N133 1.11 9.27 20.54; C134 0.60 9.63 19.23; H135 0.72 9.49 22.58; H136 -0.73 9.41 21.57; H137 0.24 10.89 21.59; H138 1.23 9.23 18.43; H139 -0.42 9.24 19.07; H140 0.56 10.73 19.10; C141 4.25 10.52 19.01; N142 4.32 9.24 19.68; C143 5.64 8.65 19.55; H144 3.25 10.96 19.12; H145 4.98 11.23 19.43; H146 4.45 10.42 17.93; H147 5.69 7.69 20.08; H148 5.91 8.47 18.50; H149 6.41 9.30 19.99", "the path's end": "Ti79 0.85 7.46 14.18; Ti82 3.46 5.99 14.26; Ti83 3.45 8.95 14.30; H86 -1.66 7.69 16.57; O90 0.04 6.04 15.40; O91 0.04 8.87 15.43; O93 2.49 7.46 15.41; H94 2.31 5.37 16.60; Hf113 0.95 7.64 17.29; C114 0.04 6.51 20.14; N115 0.82 7.49 19.40; C116 1.48 8.30 20.40; H117 0.67 5.98 20.87; H118 -0.76 6.99 20.73; H119 -0.42 5.77 19.50; H120 0.74 8.82 21.04; H121 2.13 9.05 19.95; H122 2.08 7.68 21.08; C123 1.40 4.51 18.13; N124 2.10 5.68 17.56; C125 3.41 5.86 18.21; H126 1.41 4.56 19.22; H127 0.37 4.50 17.79; H128 1.90 3.60 17.80; H129 4.03 6.50 17.60; H130 3.92 4.89 18.31; H131 3.27 6.29 19.20; C132 -2.17 6.40 17.94; N133 -1.37 7.58 17.55; C134 -1.90 8.79 18.22; H135 -1.72 5.49 17.56; H136 -3.16 6.48 17.48; H137 -2.28 6.35 19.02; H138 -1.57 9.67 17.68; H139 -2.99 8.78 18.19; H140 -1.55 8.83 19.25; C141 1.37 10.57 18.03; N142 2.00 9.32 17.69; C143 3.44 9.41 17.82; H144 0.29 10.51 17.88; H145 1.53 10.85 19.08; H146 1.77 11.38 17.41; H147 3.94 8.56 17.37; H148 3.81 10.30 17.30; H149 3.75 9.48 18.88"}, "notes_on_the_results": {"doubts": ["The products apart lie below the path's end, so the surface or the molecule has rearranged, and the desorption energy is no plain binding energy.", "By the path's end, H86–N133 formed, and O85–H86 parted too. The equation doesn't show that, and the energies include it.", "In the path's start the molecule comes within 2.9 Å of its periodic image, so the values are those of a crowded layer."]}, "run_times": ["search for the step's paths with the learned potential PET-MAD and D3(BJ) (149 atoms): 7,868 s on 16 vCPUs (AMD EPYC).", "first guesses at the step's saddles with the learned potential PET-MAD and D3(BJ) (149 atoms): 908 s on 16 vCPUs (AMD EPYC).", "searches for saddles and their ends with a learned potential, and not DFT, 3 runs (149 atoms): 33 to 395 s each on one shared H100.", "turning groups about their bonds, with no energies: 3 s on 4 vCPUs (AMD EPYC).", "relaxations with a learned potential, and not DFT, 2 runs (139 to 149 atoms): 67 to 73 s each on one shared H100.", "checks of the proposed structures with the learned potential PET-MAD and D3(BJ), 2 runs (149 atoms): 157 to 253 s each on 8 vCPUs (AMD EPYC, Intel Xeon).", "r²SCAN+rVV10 relaxation in our DFT code, with the learned potential PET-MAD choosing the steps, 6 runs (112 to 139 atoms): 194 to 1,631 s each on 16 vCPUs (AMD EPYC, Intel Xeon).", "r²SCAN+rVV10 single point in our DFT code, with a search for lower electronic states, 8 runs (112 to 149 atoms): 1,015 to 1,700 s each on 16 vCPUs (AMD EPYC, Intel Xeon).", "r²SCAN+rVV10 relaxation of a molecule in our DFT code, with the learned potential PET-MAD choosing the steps (37 atoms): 97 s on 16 vCPUs (AMD EPYC).", "r²SCAN+rVV10 single point of a molecule in our DFT code, with a search for lower electronic states (37 atoms): 53 s on 16 vCPUs (AMD EPYC).", "r²SCAN+rVV10 search for saddles and their ends in our DFT code, with the learned potential PET-MAD choosing the steps (149 atoms): 2,702 s on 16 vCPUs (AMD EPYC).", "search for the lowest product with the learned potential PET-MAD and D3(BJ) (149 atoms): 844 s on 16 vCPUs (AMD EPYC).", "r²SCAN+rVV10 relaxation of a molecule in our DFT code, with the learned potential PET-MAD choosing the steps, 2 runs (10 atoms): 21 to 38 s each on 8 vCPUs (AMD EPYC).", "r²SCAN+rVV10 single point of a molecule in our DFT code, with a search for lower electronic states, 2 runs (10 atoms): 19 to 36 s each on 8 vCPUs (AMD EPYC).", "rev-vdW-DF2 single point in our DFT code, with a search for lower electronic states, 2 runs (112 to 139 atoms): 645 to 681 s each on 16 vCPUs (AMD EPYC, Intel Xeon).", "RPBE single point in our DFT code, with a search for lower electronic states, 2 runs (112 to 139 atoms): 454 to 498 s each on 16 vCPUs (AMD EPYC, Intel Xeon).", "rev-vdW-DF2 single point of a molecule in our DFT code, with a search for lower electronic states (37 atoms): 39 s on 16 vCPUs (AMD EPYC).", "RPBE single point of a molecule in our DFT code, with a search for lower electronic states (37 atoms): 22 s on 16 vCPUs (AMD EPYC).", "rev-vdW-DF2 single point of a molecule in our DFT code, with a search for lower electronic states (10 atoms): 36 s on 8 vCPUs (Intel Xeon).", "RPBE single point of a molecule in our DFT code, with a search for lower electronic states (10 atoms): 13 s on 8 vCPUs (AMD EPYC).", "rev-vdW-DF2 single points on 2 structures in our DFT code, with a search for lower electronic states (149 atoms): 1,172 s on 16 vCPUs (AMD EPYC).", "RPBE single points on 2 structures in our DFT code, with a search for lower electronic states (149 atoms): 839 s on 16 vCPUs (AMD EPYC).", "r²SCAN+rVV10 force constants by finite differences in our DFT code, 4 runs (37 to 149 atoms): 751 to 8,414 s each on 16 vCPUs (AMD EPYC, Intel Xeon).", "r²SCAN+rVV10 force constants by finite differences in our DFT code (10 atoms): 182 s on 8 vCPUs (AMD EPYC)."]}